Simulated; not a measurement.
{"formula": "Hf2TiS6", "space_group": "C2/m", "property": "Bader charges", "method": {"name": "r²SCAN+rVV10, with Bader's analysis of the density", "program": "our DFT code", "known_error": "In our tests on over 100 crystals, our DFT code's and VASP's mean charges of an element differed by 0.01 e in the median, and by about 0.3 e at most, in perchlorates, where our DFT code's match a calculation with all the electrons."}, "notes": ["Sites are numbered by element in the order of the structure's list, and are given only where an element's atoms differ by 0.05 e or more.", "A Bader charge is not an oxidation state: in a salt it's usually smaller, and in an alloy it also counts how the atoms share the space.", "Our own script averages the atoms' charges, and gives any maximum of the density on a bond between two like atoms of a non-metal or metalloid to those atoms.", "The values leave out spin–orbit coupling."], "caution": "The crystal's structure or ground state is in some doubt; see the notes after the results.", "structure": {"cell": {"a": 13.21, "b": 3.564, "c": 8.495, "beta": 105.65}, "sites": [["Hf", "4i", 0.3342, 0, 0.6719], ["Ti", "2a", 0, 0, 0], ["S", "4i", 0.0262, 0, 0.2949], ["S", "4i", 0.306, 0, 0.3623], ["S", "4i", 0.3689, 0, 0.9778]], "relaxed_in": "r²SCAN+rVV10", "starting_structure": "a calculated one from the Alexandria database"}, "values": {"mean_charges_e": {"Hf": 2.22, "Ti": 1.88, "S": -1.06}, "charges_of_unlike_sites_e": {"S1": -1.05, "S2": -1.11, "S3": -1.0}, "mean_basin_volumes_Å3": {"Hf": 11.9, "Ti": 8.9, "S": 26.7}}, "ground_state": {"method": "r²SCAN+rVV10", "program": "our DFT code", "energy_above_hull_meV_per_atom": 14, "magnetic_order": "none"}, "notes_on_the_results": {"notes": ["The remaining notes are on the crystal's structure and ground state.", "At its size, the gap in r²SCAN+rVV10 is typically 20 to 40% too narrow, by our tests, and can be under half the real one."]}, "run_times": {"this_property": ["Our DFT code, r²SCAN+rVV10 single point with Bader charges (9 atoms, 225 k-points): 31 s on 4 vCPUs (AMD EPYC)."]}}